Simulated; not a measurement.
{"formula": "K2PmDyS4", "space_group": "P2/m", "property": "band gap", "method": {"name": "HSE06, without phonons or spin–orbit coupling", "program": "our DFT code", "known_error": "In our tests on six semiconductors with 4f electrons in the core, HSE06's gap was narrower than the measured one, mostly an edge of absorption, by 0.35 eV on average and by up to 0.6."}, "notes": ["Real 4f levels can lie within the gap, and absorb light below it.", "Coordinates of k are in the reciprocal axes of the conventional cell.", "The remaining notes are on the crystal's structure and ground state.", "Pm and Dy are calculated as trivalent, with their 4f electrons held in the core, so those moments and levels are left out. Their PAW files are pslibrary's, regenerated with an added f projector that was set by agreement with VASP."], "values": {"band_gap_eV": 3.14, "gap_type": "direct", "valence_top_at": "Γ", "conduction_bottom_at": "Γ", "least_direct_gap_eV": 3.14}, "structure": {"cell": {"a": 7.065, "b": 4.077, "c": 7.647, "beta": 107.93}, "sites": [["K", "1a", 0, 0, 0], ["K", "1e", 0.5, 0.5, 0], ["Pm", "1f", 0, 0.5, 0.5], ["Dy", "1g", 0.5, 0, 0.5], ["S", "2m", 0.2426, 0, 0.7083], ["S", "2n", 0.2711, 0.5, 0.2947]], "relaxed_in": "r²SCAN+rVV10", "starting_structure": "a calculated one from the Alexandria database"}, "ground_state": {"method": "r²SCAN+rVV10", "program": "our DFT code", "energy_above_hull_meV_per_atom": 4, "band_gap_eV": 2.55, "magnetic_order_without_4f_moments": "none"}, "notes_on_the_results": {"notes": ["The conduction bands are as low at the zone-boundary point k = (0.5, 0.5, −0.5), to within 0.01 eV."]}, "run_times": {"this_property": ["Our DFT code, HSE06 single point with band energies (8 atoms, 50 k-points, bands at 5 k-points): 1.8 min on 16 vCPUs (Intel Xeon)."]}}